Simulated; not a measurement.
{"formula": "MnSb3(PO4)6", "space_group": "P1", "property": "surface energy and band edges", "of": {"face": "(0 1 1)", "terminations": ["2 O, with Sb at 0.14 Å, half a plane of O at 0.37 Å and P at 0.91 Å beneath it as cut", "half a plane of O, with O at 0.66 Å beneath it as cut"]}, "method": {"name": "r²SCAN+U (U = 1.7 eV on Mn) on a slab", "program": "dft"}, "notes": ["The cut isn't flat, but goes round some atoms.", "The cut breaks 6.2 Sb–O (1.95 to 1.96 Å) and 3.1 Mn–O (1.93 to 2.11 Å) bonds per nm², for the two new faces together.", "The slab's two sides differ, so its energy and stress are their means, and any pair of numbers is in the order of the terminations.", "With a U, the d or f electrons at a face may have several states, and no other was sought.", "The slab is bare and stoichiometric. A learned potential (PET-OMat) chose its cut.", "The values leave out spin–orbit coupling.", "The remaining notes are on the crystal's structure and ground state.", "In our tests on oxides, the gap in r²SCAN with a U missed measured ones by 0.5 eV on average, and was about as often too wide as too narrow.", "r²SCAN+U can choose the wrong magnetic order, or give one to a crystal that really has none.", "With a U, an order of the d orbitals can distort a crystal far more than it really does."], "caution": "Some of these results are doubtful; see the notes after them.", "values": {"mean_surface_energy_J_per_m2": null, "ionisation_energy_eV": null, "electron_affinity_eV": null}, "structure": {"cell": {"a": 8.253, "b": 8.299, "c": 8.8, "alpha": 62.09, "beta": 89.97, "gamma": 60.62}, "sites": [["Mn", "1a", 0, 0, 0], ["Sb", "1a", 0.2098, 0.5802, 0.6294], ["Sb", "1a", 0.4932, 0.0098, 0.4859], ["Sb", "1a", 0.7017, 0.5938, 0.1119], ["P", "1a", 0.0991, 0.0843, 0.2974], ["P", "1a", 0.3153, 0.0802, 0.8133], ["P", "1a", 0.386, 0.5055, 0.3069], ["P", "1a", 0.5989, 0.514, 0.8068], ["P", "1a", 0.8166, 0.8005, 0.3028], ["P", "1a", 0.8922, 0.7933, 0.813], ["O", "1a", 0.0935, 0.672, 0.7904], ["O", "1a", 0.1304, 0.0386, 0.1496], ["O", "1a", 0.1377, 0.885, 0.4779], ["O", "1a", 0.1758, 0.0106, 0.8551], ["O", "1a", 0.195, 0.6576, 0.1671], ["O", "1a", 0.2357, 0.3023, 0.7931], ["O", "1a", 0.2398, 0.147, 0.3253], ["O", "1a", 0.3453, 0.111, 0.6306], ["O", "1a", 0.3734, 0.479, 0.4925], ["O", "1a", 0.4565, 0.448, 0.7944], ["O", "1a", 0.4884, 0.2739, 0.3373], ["O", "1a", 0.5164, 0.917, 0.9602], ["O", "1a", 0.5233, 0.7293, 0.6225], ["O", "1a", 0.5355, 0.5711, 0.2669], ["O", "1a", 0.559, 0.5715, 0.954], ["O", "1a", 0.6146, 0.9125, 0.329], ["O", "1a", 0.7393, 0.904, 0.637], ["O", "1a", 0.8039, 0.3441, 0.8451], ["O", "1a", 0.835, 0.6287, 0.2656], ["O", "1a", 0.836, 0.9745, 0.1563], ["O", "1a", 0.8671, 0.9613, 0.8509], ["O", "1a", 0.8787, 0.6087, 0.9656], ["O", "1a", 0.8901, 0.2734, 0.2588], ["O", "1a", 0.9721, 0.6595, 0.4864]], "relaxed_in": "r²SCAN+U (U = 1.7 eV on Mn)", "starting_structure": "a calculated one from the Alexandria database", "slab": {"atoms": 102, "thickness_A": 20.6, "surface_cell": {"a": 8.25, "b": 8.83, "gamma": 62.6}}}, "ground_state": {"method": "r²SCAN+U", "program": "dft", "energy_above_hull_meV_per_atom": 0, "magnetic_order": "ferromagnetic", "kind_of_order_is_decided_in_this_method": false}, "notes_on_the_results": {"notes": ["As cut, the slab has an electric field inside, from a polar cut or from charge that passes between its sides, and it wasn't relaxed. Another termination of this face needn't have one. Such a field tilts a slab's levels, and makes its energy depend on its thickness. So its figures are unreliable, and none is given as a value.", "The remaining notes are on the crystal's structure and ground state.", "The crystal's relaxation began in space group R3 with 34 atoms in the primitive cell, and didn't keep that symmetry.", "The magnetic order is undecided, since the lowest states are too close to rank with confidence. The spins lie 8.3 Å or more apart and hardly couple, so they would be paramagnetic at all but the lowest temperatures."], "on_the_method": {"known_error": "None applies, since it gives no value."}}, "run_times": {"this_property": ["The learned potential PET-OMat, first guess at the structure, which DFT may not use (34 atoms): 28 s on 4 vCPUs (AMD EPYC).", "The learned potential PET-OMat, screening and relaxations of candidate slabs, 5 runs: from 2.4 min (at most 96 atoms, 1 face) to 13 min (at most 200 atoms, 6 faces) on 16 vCPUs, summing to 25 min.", "r²SCAN+U single point, 32 runs (spin-polarised): from 27 s (34 atoms, 36 k-points) to 24 min (102 atoms, 49 k-points, cell with vacuum) on 16 vCPUs (AMD EPYC), summing to 4.1 h.", "r²SCAN+U relaxation in a fixed cell, 15 runs (spin-polarised): from 54 s (34 atoms, 36 k-points, 7 steps) to 19 min (102 atoms, 25 k-points, cell with vacuum, 9 steps) on 16 vCPUs (AMD EPYC), summing to 84 min.", "r²SCAN+U single point with band energies, 4 runs (spin-polarised): from 29 s (34 atoms, 3×3×3 k-mesh, bands at 1 k-point) to 21 min (102 atoms, 49 k-points, bands at 20 k-points, cell with vacuum) on 16 vCPUs (AMD EPYC), summing to 44 min.", "HSE06 single point with band energies (34 atoms, 3×3×3 k-mesh, bands at 3 k-points, spin-polarised): 1.7 min on 32 vCPUs (AMD EPYC).", "HSE06 single point (68 atoms, 4 k-points, spin-polarised, cell with vacuum): 55 min on 16 vCPUs (AMD EPYC).", "HSE06 single point, unfinished (68 atoms, 9 k-points, spin-polarised, cell with vacuum): 20 h on 16 vCPUs (AMD EPYC).", "Together these used 442 vCPU-hours.", "These runs were for 7 cuts of its faces together."]}}